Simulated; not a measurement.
{"material": "amorphous SiO₂/largely crystalline HfO₂ with an oxide layer of 50% Dy and 50% Sm", "family": "dipole layers between amorphous silica and largely crystalline hafnia", "design": {"dopant": "Dy", "codopant": "Sm", "share": 50}, "added_cations_1e14_per_cm2": {"Dy": 3.63, "Sm": 3.63}, "method": "Learned potentials made this structure. NEP89 quenched the two films, and PET-MAD relaxed them, and then, with every mass set to 25 u, melted the middle of the stack at 5000 K, held it at 3200 K for 4.5 ps, cooled it to 1400 K in 9 ps and then to 100 K, and relaxed it. r²SCAN in our DFT code at 500 eV (PAW, Γ point, dipole correction) then relaxed it for up to 12 steps, towards 0.12 eV/Å. Atoms tagged 0 stayed where the potentials put them, and those tagged 2 moved as one body. The undoped stacks' and crystalline oxides' values were calculated beforehand in our DFT code, with the same PAW files. A threshold shift is the vacuum step of a blank, which is the same stack with a layer of HfO₂, less this stack's. The learned potential is poor for open 4f shells, so it melted Y in place of Dy, and only the DFT relaxation tells the two apart. There Dy is trivalent, with its 4f electrons held in the core, so their levels are left out of the gap. The learned potential is poor for open 4f shells, so it melted Y in place of Sm, and only the DFT relaxation tells the two apart. There Sm is trivalent, with its 4f electrons held in the core, so their levels are left out of the gap.", "check_against_measurements": "This method missed its check: for six elements, differences between mean shifts were 0.32 V off, where 0.25 was allowed and predicting no change gives 0.44. That supports a large change's direction, and not its size. The other quantities are unchecked. Measured with Dy alone, in other stacks: about −0.25 V from a 1 nm cap, of which an unknown share reached the interface (Van Elshocht et al., Journal of Vacuum Science and Technology B 27, 209, 2009). No measured shift was compared for Sm.", "limits": "There is no silicon channel, gate metal or fixed charge, and the layer was put at the interface by hand. The potentials have no explicit long-range electrostatics. PET-MAD's energies favour large dipoles more than r²SCAN's do, so it probably exaggerates differences between layers. The slab's free faces can set its gap. The melt's height is fixed by an assumed volume for each oxide, which the added thickness mostly repeats.", "note": "This is one small glass. Its step scatters from glass to glass by 0.6 to 1.2 V, depending on the layer, so only the mean of many is a prediction. A state's shares are as our DFT code divides it among the atoms, and another division would give other shares.", "caution": "Some of these results are doubtful; see the notes after them.", "zero_of_the_shifts": "The blank only adds HfO₂ to HfO₂, which should shift nothing, yet its vacuum step lies 0.26 ± 0.05 V from that of the stack with no layer, for an unknown cause. So the zero of these shifts is unsure by about that much, and those from the blank were mostly more negative than the measured ones.", "threshold_shift_of_all_cells_V": {"mean": -0.524, "standard_error": 0.077, "cells": 128, "mean_from_the_stack_with_no_layer": -0.259}, "r2SCAN": {"vacuum_step_hafnia_less_silica_eV": -0.908, "slab_gap_eV": 4.125, "highest_filled_state_shares": {"Si": 0.0, "O": 0.93, "Hf": 0.01, "Dy": 0.01, "Sm": 0.04}, "lowest_empty_state_shares": {"Si": 0.0, "O": 0.4, "Hf": 0.58, "Dy": 0.01, "Sm": 0.0}, "threshold_shift_V": -0.619, "largest_force_left_eV_per_angstrom": 0.096, "dopants": {"Dy": {"effective_coordination_number": 5.28, "oxygen_bond_angstrom": 2.283, "share_of_its_oxygens_on_Si": 0.2, "share_of_its_oxygens_on_Hf": 0.65}, "Sm": {"effective_coordination_number": 5.0, "oxygen_bond_angstrom": 2.319, "share_of_its_oxygens_on_Si": 0.59, "share_of_its_oxygens_on_Hf": 0.24}}, "Si_O_Si_bridges": 42, "oxygens_on_one_Si": 11, "O_O_bonds": 0}, "structure_from_the_learned_potentials": {"cell_angstrom": [10.5, 10.5, 30.0], "elements": "Si Si O O Si O Si O Si Si O O O O O O Si O O Si O O Si O O O O O Si O O O O Si O O Si Si O O Si O Si Si O O Si Si O O O O O O Si O O O O O O O Si O O Si O Si Si O O Si O O O Hf Hf O Hf Hf O Hf Hf O O O O O O Hf O O O O O O O O O Hf Hf O O O Hf Hf O O O Hf O O O O Hf O Hf O O Hf Hf O Hf Hf Hf Hf O O O O O Hf O Hf O O O O O Hf O O O Hf Dy O O Sm O O Dy O O O Sm O O Sm O Dy Dy O O Sm", "tags": "10101111000111100010000110110000000110011110001110101001110001100001000111221222111212212211122122212112111212222121112212112121112222112121112211111111111111111111", "positions_angstrom": [[1.134, 2.999, 12.132], [3.743, 7.962, 6.528], [5.511, 7.028, 14.703], [6.683, 7.696, 8.423], [4.32, 7.122, 13.606], [1.144, 7.696, 9.897], [5.951, 9.309, 12.251], [2.723, 5.621, 9.596], [7.82, 4.75, 7.581], [2.595, 2.684, 7.858], [5.491, 1.182, 6.695], [1.13, 9.587, 12.816], [7.749, 5.932, 13.02], [5.768, 0.218, 13.142], [5.994, 9.765, 10.685], [7.615, 5.301, 9.1], [2.109, 6.927, 8.838], [10.08, 1.79, 8.694], [6.47, 6.752, 10.862], [6.416, 6.373, 9.308], [4.412, 10.348, 8.657], [3.906, 3.559, 8.177], [4.159, 0.345, 7.12], [7.319, 8.522, 12.558], [4.644, 8.36, 12.572], [9.396, 4.462, 7.418], [6.147, 4.099, 19.012], [4.369, 1.172, 11.084], [6.806, 7.455, 6.812], [1.114, 6.364, 7.706], [6.284, 1.548, 9.191], [2.072, 2.208, 9.294], [2.573, 7.153, 5.676], [4.028, 4.717, 9.298], [5.128, 5.672, 8.645], [0.345, 3.548, 10.783], [10.08, 8.215, 9.993], [6.64, 1.864, 7.626], [7.368, 5.939, 6.556], [2.604, 3.676, 12.281], [0.074, 10.426, 12.013], [0.585, 3.087, 13.602], [9.005, 3.96, 16.647], [9.496, 8.738, 6.884], [3.752, 9.564, 6.228], [1.523, 3.654, 7.184], [4.576, 1.327, 12.716], [0.589, 2.193, 9.88], [4.604, 4.133, 10.667], [0.493, 5.216, 5.488], [8.117, 3.532, 15.34], [6.892, 3.44, 7.349], [0.03, 3.457, 16.282], [9.544, 8.254, 8.445], [1.056, 6.641, 6.114], [9.101, 7.329, 10.963], [10.139, 9.736, 10.589], [0.951, 1.379, 11.355], [3.296, 7.754, 8.093], [2.926, 1.389, 6.967], [8.011, 1.134, 7.228], [8.584, 3.244, 18.092], [4.173, 4.128, 12.211], [10.473, 7.84, 5.931], [5.292, 7.533, 6.196], [9.605, 1.288, 7.2], [10.063, 10.273, 6.818], [5.261, 0.476, 9.904], [0.107, 3.94, 6.48], [7.954, 8.522, 6.341], [10.096, 2.412, 6.092], [7.74, 7.06, 11.896], [0.665, 4.192, 18.865], [8.522, 9.218, 20.597], [1.863, 3.99, 22.695], [8.583, 0.489, 24.077], [7.0, 2.143, 18.935], [4.582, 7.494, 22.501], [3.336, 0.491, 24.086], [5.997, 2.24, 22.976], [8.082, 0.625, 15.729], [1.836, 9.286, 19.327], [4.554, 3.756, 17.13], [9.834, 3.993, 22.49], [8.41, 2.287, 20.484], [9.833, 0.492, 22.494], [4.632, 2.244, 24.453], [5.754, 9.191, 20.816], [4.582, 0.495, 22.498], [0.75, 5.741, 22.976], [2.803, 2.64, 16.61], [5.783, 7.439, 18.793], [0.337, 0.147, 18.644], [9.831, 7.492, 22.491], [1.862, 7.493, 22.696], [5.752, 0.36, 18.863], [9.88, 2.244, 24.45], [7.44, 9.242, 24.5], [7.44, 5.737, 24.505], [7.036, 9.165, 19.108], [5.997, 9.241, 22.978], [4.34, 4.228, 15.201], [5.066, 2.925, 12.888], [2.19, 2.241, 24.512], [9.631, 7.408, 20.313], [9.614, 0.499, 20.339], [3.255, 9.156, 20.774], [2.191, 9.242, 24.511], [3.324, 1.025, 13.644], [3.335, 7.491, 24.088], [7.112, 0.491, 22.685], [4.582, 3.998, 22.501], [1.862, 0.491, 22.698], [0.53, 9.26, 20.864], [0.749, 2.241, 22.98], [5.51, 2.203, 20.746], [7.265, 5.91, 18.387], [5.732, 5.85, 20.916], [9.881, 9.237, 24.451], [8.586, 7.487, 24.077], [9.767, 3.931, 20.318], [7.439, 2.238, 24.499], [4.457, 0.344, 20.391], [4.435, 7.462, 20.357], [0.748, 9.24, 22.979], [1.831, 5.86, 18.904], [7.112, 3.991, 22.686], [3.262, 5.75, 20.323], [8.409, 7.661, 18.65], [0.491, 2.165, 20.725], [7.109, 7.489, 22.693], [3.335, 3.991, 24.087], [9.881, 5.738, 24.448], [8.585, 3.988, 24.075], [0.608, 7.534, 18.87], [2.689, 5.52, 17.094], [4.632, 5.742, 24.462], [3.476, 3.486, 18.982], [2.189, 5.742, 24.507], [4.683, 4.162, 20.419], [4.063, 9.48, 16.071], [0.462, 5.77, 20.86], [4.634, 9.244, 24.457], [5.995, 5.739, 22.984], [1.611, 2.219, 18.357], [8.619, 5.528, 16.923], [5.821, 5.501, 16.916], [6.523, 5.054, 14.672], [2.899, 0.583, 19.171], [9.412, 0.685, 12.773], [4.3, 7.356, 16.615], [4.373, 5.613, 12.841], [2.978, 7.41, 14.464], [0.413, 0.079, 15.636], [2.302, 9.826, 14.61], [8.266, 0.421, 18.706], [7.006, 9.151, 17.068], [5.922, 0.212, 16.123], [5.868, 2.262, 17.106], [9.246, 9.862, 16.916], [2.06, 4.075, 15.289], [3.127, 7.768, 18.644], [8.524, 5.55, 20.037], [9.56, 1.716, 14.652]]}, "structure_after_r2SCAN": {"cell_angstrom": [10.5, 10.5, 30.0], "elements": "Si Si O O Si O Si O Si Si O O O O O O Si O O Si O O Si O O O O O Si O O O O Si O O Si Si O O Si O Si Si O O Si Si O O O O O O Si O O O O O O O Si O O Si O Si Si O O Si O O O Hf Hf O Hf Hf O Hf Hf O O O O O O Hf O O O O O O O O O Hf Hf O O O Hf Hf O O O Hf O O O O Hf O Hf O O Hf Hf O Hf Hf Hf Hf O O O O O Hf O Hf O O O O O Hf O O O Hf Dy O O Sm O O Dy O O O Sm O O Sm O Dy Dy O O Sm", "tags": "10101111000111100010000110110000000110011110001110101001110001100001000111221222111212212211122122212112111212222121112212112121112222112121112211111111111111111111", "positions_angstrom": [[1.056, 3.061, 12.084], [3.743, 7.962, 6.528], [5.402, 7.014, 14.676], [6.683, 7.696, 8.423], [4.265, 7.073, 13.531], [1.151, 7.702, 9.895], [5.944, 9.267, 12.217], [2.723, 5.619, 9.591], [7.82, 4.75, 7.581], [2.595, 2.684, 7.858], [5.491, 1.182, 6.695], [0.973, 9.586, 12.685], [7.788, 5.918, 12.992], [5.74, 0.165, 13.123], [6.012, 9.749, 10.663], [7.615, 5.301, 9.1], [2.109, 6.927, 8.838], [10.08, 1.79, 8.694], [6.483, 6.76, 10.858], [6.416, 6.373, 9.308], [4.412, 10.348, 8.657], [3.906, 3.559, 8.177], [4.159, 0.345, 7.12], [7.314, 8.505, 12.564], [4.628, 8.323, 12.515], [9.396, 4.462, 7.418], [5.91, 3.904, 18.877], [4.352, 1.128, 11.068], [6.806, 7.455, 6.812], [1.114, 6.364, 7.706], [6.284, 1.548, 9.191], [2.072, 2.208, 9.294], [2.573, 7.153, 5.676], [4.028, 4.717, 9.298], [5.128, 5.672, 8.645], [0.348, 3.621, 10.697], [10.09, 8.229, 9.974], [6.64, 1.864, 7.626], [7.368, 5.939, 6.556], [2.552, 3.663, 12.295], [-0.039, 10.459, 11.875], [0.42, 3.169, 13.509], [8.798, 3.797, 16.577], [9.496, 8.738, 6.884], [3.752, 9.564, 6.228], [1.523, 3.654, 7.184], [4.545, 1.27, 12.696], [0.582, 2.234, 9.85], [4.558, 4.075, 10.658], [0.493, 5.216, 5.488], [7.942, 3.324, 15.265], [6.892, 3.44, 7.349], [-0.161, 3.352, 16.219], [9.544, 8.254, 8.445], [1.056, 6.641, 6.114], [9.122, 7.365, 10.969], [10.12, 9.79, 10.43], [0.872, 1.438, 11.333], [3.296, 7.754, 8.093], [2.926, 1.389, 6.967], [8.011, 1.134, 7.228], [8.394, 3.081, 18.022], [4.131, 4.076, 12.207], [10.473, 7.84, 5.931], [5.292, 7.533, 6.196], [9.605, 1.288, 7.2], [10.063, 10.273, 6.818], [5.272, 0.463, 9.895], [0.107, 3.94, 6.48], [7.954, 8.522, 6.341], [10.096, 2.412, 6.092], [7.762, 7.056, 11.886], [0.439, 4.006, 18.732], [8.247, 9.055, 20.426], [1.578, 3.805, 22.509], [8.298, 0.304, 23.89], [6.734, 1.959, 18.802], [4.296, 7.31, 22.315], [3.051, 0.306, 23.9], [5.712, 2.056, 22.79], [7.92, 0.424, 15.6], [1.563, 9.128, 19.162], [4.309, 3.566, 16.966], [9.548, 3.808, 22.304], [8.126, 2.095, 20.349], [9.547, 0.307, 22.308], [4.347, 2.059, 24.266], [5.47, 9.013, 20.628], [4.297, 0.31, 22.312], [0.464, 5.556, 22.79], [2.566, 2.506, 16.401], [5.478, 7.28, 18.606], [0.062, -0.015, 18.477], [9.546, 7.307, 22.305], [1.577, 7.308, 22.51], [5.479, 0.19, 18.668], [9.595, 2.059, 24.264], [7.155, 9.057, 24.314], [7.154, 5.552, 24.319], [6.771, 9.0, 18.937], [5.712, 9.056, 22.792], [4.081, 4.16, 15.058], [5.033, 2.867, 12.868], [1.904, 2.056, 24.326], [9.358, 7.237, 20.146], [9.346, 0.331, 20.169], [2.973, 8.992, 20.603], [1.905, 9.057, 24.325], [3.314, 0.933, 13.632], [3.049, 7.306, 23.902], [6.826, 0.306, 22.499], [4.297, 3.814, 22.315], [1.577, 0.306, 22.512], [0.253, 9.079, 20.684], [0.464, 2.056, 22.794], [5.241, 2.011, 20.567], [6.96, 5.736, 18.297], [5.467, 5.68, 20.71], [9.596, 9.052, 24.265], [8.301, 7.302, 23.891], [9.488, 3.732, 20.128], [7.154, 2.054, 24.313], [4.184, 0.169, 20.202], [4.145, 7.292, 20.187], [0.463, 9.055, 22.793], [1.532, 5.714, 18.771], [6.827, 3.806, 22.5], [2.998, 5.557, 20.146], [8.11, 7.458, 18.53], [0.212, 1.982, 20.551], [6.824, 7.304, 22.506], [3.049, 3.806, 23.901], [9.596, 5.553, 24.262], [8.3, 3.803, 23.889], [0.304, 7.381, 18.677], [2.407, 5.396, 16.954], [4.346, 5.557, 24.276], [3.238, 3.277, 18.793], [1.904, 5.557, 24.321], [4.413, 3.98, 20.242], [3.807, 9.265, 16.09], [0.206, 5.617, 20.667], [4.348, 9.059, 24.271], [5.71, 5.554, 22.798], [1.346, 2.054, 18.13], [8.3, 5.345, 16.794], [5.539, 5.322, 16.825], [6.429, 4.964, 14.595], [2.616, 0.425, 19.009], [9.239, 0.683, 12.556], [4.062, 7.147, 16.548], [4.422, 5.57, 12.771], [2.858, 7.278, 14.287], [0.243, -0.056, 15.587], [2.143, 9.694, 14.564], [7.998, 0.256, 18.542], [6.806, 8.951, 16.92], [5.692, 0.044, 15.92], [5.668, 2.13, 16.933], [9.031, 9.656, 16.799], [1.853, 4.07, 15.178], [2.826, 7.583, 18.513], [8.26, 5.363, 19.908], [9.42, 1.592, 14.555]]}, "notes_on_the_results": {"known_limit": "Where our DFT code holds a lanthanide's 4f shell in the core, it uses pslibrary's PAW files with an added f projector. That projector was set by agreement with VASP, so a repeat in VASP isn't wholly independent. "}, "run_times": ["melt and quench of 2 cells with the learned potential PET-MAD, 64 runs (164 atoms): 3,714 to 6,602 s each on 4 vCPUs (AMD EPYC).", "r²SCAN relaxation in our DFT code, 128 runs (164 atoms): 125 to 1,239 s each on 16 vCPUs (AMD EPYC, Intel Xeon).", "HSE06 single point in our DFT code, 4 runs (164 atoms): 522 to 854 s each on 16 vCPUs (AMD EPYC, Intel Xeon)."]}